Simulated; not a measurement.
{"formula": "Hg2F5", "space_group": "P-1", "property": "refractive index and optical absorption", "method": {"name": "r²SCAN by independent particles, moved to HSE06's gap, without excitons, local fields, phonons or spin–orbit coupling", "program": "dft", "known_error": "We have no test on magnets, and in our tests on 54 other crystals with direct gaps over 1.2 eV, it missed the refractive index measured below the gap by 3% on average."}, "notes": ["The onsets share the error of HSE06's gap. We have no test on such magnets, and in our tests on 44 magnetic insulators of 3d metals HSE06 missed the measured gap by 0.7 eV on average.", "The remaining notes are on the crystal's structure and ground state.", "r²SCAN can choose the wrong magnetic order, or give one to a crystal that really has none."], "caution": "Some of these results are doubtful; see the notes after them.", "values": {"refractive_index_at_long_wavelengths": 2.26, "electronic_permittivity": 5.1, "refractive_index_at_589_nm": 2.34, "refractive_index_at_589_nm_by_polarisation": {"at 13° from b": 1.42, "at 51° from c": 1.98, "at 30° from a": 3.23}, "birefringence_at_long_wavelengths": 0.806, "birefringence_at_589_nm": 1.812, "abbe_number": null, "onset_of_direct_absorption_at_1_per_μm_eV": 1.68, "onset_above_band_gap_eV": 0.03, "onset_of_direct_absorption_at_10_per_μm_eV": 1.79, "direct_absorption_at_589_nm_per_μm": 2.9, "efficiency_of_an_ideal_solar_cell_0.5_μm_thick_by_direct_absorption_percent": 28.8}, "structure": {"cell": {"a": 5.197, "b": 5.767, "c": 6.965, "alpha": 80.15, "beta": 72.25, "gamma": 89.91}, "sites": [["Hg", "2i", 0.1159, 0.4118, 0.2166], ["Hg", "2i", 0.3486, 0.1086, 0.7411], ["F", "2i", 0.0487, 0.7504, 0.0089], ["F", "2i", 0.1342, 0.3275, 0.5723], ["F", "2i", 0.2689, 0.8378, 0.5984], ["F", "2i", 0.3478, 0.0805, 0.1774], ["F", "2i", 0.524, 0.5878, 0.1799]], "relaxed_in": "r²SCAN", "starting_structure": "a calculated one from the Alexandria database"}, "ground_state": {"method": "r²SCAN", "program": "dft", "energy_above_hull_meV_per_atom": 14, "magnetic_order": "antiferromagnetic"}, "notes_on_the_results": {"notes": ["Every transition is moved up by 1.13 eV, which makes the least direct gap 1.65 eV, as in HSE06. That is also its band gap.", "The transition across r²SCAN's least direct gap is forbidden or nearly so: its Kane energy 2|p|²/m is under 0.01 eV. No transition at that point up to 3.0 eV higher has a mean Kane energy of 1 eV.", "Some polarisation reaches 1 per μm at 1.65 eV, and at 1.81 eV all of them do, a spread of 0.16 eV. The first polarisation lies at 41° from c and the last at 48° from a, 82° apart.", "Up to 9 eV, the mean ε₂, smoothed by 0.1 eV, has peaks of 7.2 at 1.9 eV, 5.5 at 2.4 eV, 2.9 at 3.9 eV and 1.7 at 7.9 eV.", "Light of 589 nm lies above the direct gap, so the index there is the real part of a complex one, which we haven't tested and which can change fast with the wavelength. The mean index doesn't rise from 656 nm to 486, where it is 3.39 and 1.93, so it has no Abbe number.", "Sunlight (AM1.5G) offers 24.1 mA/cm² above the band gap of 1.65 eV, of which a film 500 nm thick on a mirror, with no reflection at its front, absorbs 23.2. With only the radiative loss of a perfect absorber with that gap, a film's efficiency would be 28.8%. That is as uncertain as the absorption near the edge.", "The shift exceeds the gap that it corrects, so the strength of the absorption near the edge is uncertain. Where that absorption is strong, the index is uncertain too, even at long wavelengths. In a magnet one shift for all transitions is crude, and those within an ion's own shell, which colour many such crystals, are missing. If p, d or f levels of Hg form a band edge, spin–orbit coupling mixes them, which can brighten a weak or forbidden transition, though not one that parity forbids, and can shrink the spread between polarisations.", "The remaining notes are on the crystal's structure and ground state.", "Where a spin is spread over several atoms, as here, the gap in r²SCAN was typically about half of HSE06's in our tests."]}, "run_times": {"this_property": ["HSE06 single point with band energies (28 atoms, 3×3×3 k-mesh, bands at 8 k-points, spin-polarised): 78 s on 16 vCPUs (AMD EPYC).", "r²SCAN single point with independent-particle optics (28 atoms, 120 k-points, 60-point k-mesh for the optics, 234 bands, k·p interpolation between the k-points, spin-polarised): 1.7 min on 16 vCPUs (AMD EPYC).", "r²SCAN single point with independent-particle optics (28 atoms, 120 k-points, 1 k-point for the optics, 36 empty bands, spin-polarised): 51 s on 16 vCPUs (AMD EPYC).", "Together these used 61 vCPU-minutes."]}}